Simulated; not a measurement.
{"material": "amorphous SiO₂/largely crystalline HfO₂ with an oxide layer of 75% Ga and 25% Pr", "family": "dipole layers between amorphous silica and largely crystalline hafnia", "design": {"dopant": "Ga", "codopant": "Pr", "share": 25}, "added_cations_1e14_per_cm2": {"Ga": 5.44, "Pr": 1.81}, "method": "Learned potentials made this structure. NEP89 quenched the two films, and PET-MAD relaxed them, and then, with every mass set to 25 u, melted the middle of the stack at 5000 K, held it at 3200 K for 4.5 ps, cooled it to 1400 K in 9 ps and then to 100 K, and relaxed it. r²SCAN in our DFT code at 500 eV (PAW, Γ point, dipole correction) then relaxed it for up to 12 steps, towards 0.12 eV/Å. Atoms tagged 0 stayed where the potentials put them, and those tagged 2 moved as one body. The undoped stacks' and crystalline oxides' values were calculated beforehand in our DFT code, with the same PAW files. A threshold shift is the vacuum step of a blank, which is the same stack with a layer of HfO₂, less this stack's. The learned potential is poor for open 4f shells, so it melted La in place of Pr, and only the DFT relaxation tells the two apart. There Pr is trivalent, with its 4f electrons held in the core, so their levels are left out of the gap.", "check_against_measurements": "This method missed its check: for six elements, differences between mean shifts were 0.32 V off, where 0.25 was allowed and predicting no change gives 0.44. That supports a large change's direction, and not its size. The other quantities are unchecked. No measured shift was compared for Ga. No measured shift was compared for Pr.", "limits": "There is no silicon channel, gate metal or fixed charge, and the layer was put at the interface by hand. The potentials have no explicit long-range electrostatics. PET-MAD's energies favour large dipoles more than r²SCAN's do, so it probably exaggerates differences between layers. The slab's free faces can set its gap. The melt's height is fixed by an assumed volume for each oxide, which the added thickness mostly repeats.", "note": "This is one small glass. Its step scatters from glass to glass by 0.6 to 1.2 V, depending on the layer, so only the mean of many is a prediction. A state's shares are as our DFT code divides it among the atoms, and another division would give other shares.", "caution": "Some of these results are doubtful; see the notes after them.", "zero_of_the_shifts": "The blank only adds HfO₂ to HfO₂, which should shift nothing, yet its vacuum step lies 0.26 ± 0.05 V from that of the stack with no layer, for an unknown cause. So the zero of these shifts is unsure by about that much, and those from the blank were mostly more negative than the measured ones. This layer's mean shift is negative from the blank and positive from the stack with no layer, so the calculation doesn't show which way it moves a threshold.", "threshold_shift_of_all_cells_V": {"mean": -0.034, "standard_error": 0.068, "cells": 127, "mean_from_the_stack_with_no_layer": 0.227}, "r2SCAN": {"vacuum_step_hafnia_less_silica_eV": -1.823, "slab_gap_eV": 4.129, "highest_filled_state_shares": {"O": 0.93, "Si": 0.0, "Hf": 0.06, "Pr": 0.0, "Ga": 0.0}, "lowest_empty_state_shares": {"O": 0.39, "Si": 0.0, "Hf": 0.6, "Pr": 0.0, "Ga": 0.0}, "threshold_shift_V": 0.032, "largest_force_left_eV_per_angstrom": 0.116, "dopants": {"Ga": {"effective_coordination_number": 3.97, "oxygen_bond_angstrom": 1.85, "share_of_its_oxygens_on_Si": 0.52, "share_of_its_oxygens_on_Hf": 0.52}, "Pr": {"effective_coordination_number": 6.88, "oxygen_bond_angstrom": 2.46, "share_of_its_oxygens_on_Si": 0.36, "share_of_its_oxygens_on_Hf": 0.71}}, "Si_O_Si_bridges": 41, "oxygens_on_one_Si": 14, "O_O_bonds": 0}, "structure_from_the_learned_potentials": {"cell_angstrom": [10.5, 10.5, 29.0], "elements": "O O Si O Si O Si O O O O Si O Si O O Si O O O O O O Si O O O O Si O O O Si Si Si O O Si O O Si O Si O O Si Si O O Si O Si Si O Si Si O O O O O O O O O O O Si O O Si Si Hf O O Hf O Hf Hf O O O O O O Hf O Hf O O O O O Hf Hf O Hf Hf O O Hf Hf O O Hf Hf Hf O O Hf O Hf O O O O O O Hf Hf O O O Hf O Hf O O O O O O O O O O O O Hf O O O Hf Hf O O Pr O Ga O O Pr Ga O O Ga Ga O O Ga O O O Ga", "tags": "11100011000100101010111111001111011110100100110001010000101110011011010122222211221222221121222212211121121121211122221212121121112111112112112111111111111111111111", "positions_angstrom": [[9.585, 6.554, 11.606], [5.205, 4.068, 15.341], [2.852, 7.053, 12.951], [10.055, 2.446, 9.149], [4.059, 4.326, 6.199], [10.076, 6.903, 7.991], [5.369, 6.597, 10.989], [8.153, 4.664, 16.096], [9.13, 8.247, 6.113], [6.52, 6.773, 7.954], [8.006, 0.011, 6.045], [6.618, 7.574, 16.468], [5.602, 4.932, 6.134], [1.937, 6.441, 5.892], [1.164, 7.255, 9.953], [5.473, 0.71, 6.782], [0.552, 6.188, 11.038], [7.048, 4.171, 8.186], [0.607, 10.153, 12.022], [9.766, 10.467, 7.898], [9.115, 0.524, 10.454], [5.508, 7.91, 10.029], [5.956, 1.561, 12.0], [8.51, 8.48, 14.385], [4.89, 2.889, 9.232], [2.59, 8.586, 13.393], [3.003, 5.303, 5.353], [2.064, 6.485, 7.517], [10.059, 0.841, 11.764], [9.648, 10.472, 16.824], [2.143, 3.107, 9.612], [4.149, 6.816, 12.019], [3.913, 1.186, 6.626], [8.163, 7.292, 11.542], [6.059, 3.993, 9.51], [10.068, 8.413, 14.79], [1.593, 6.26, 12.291], [9.46, 9.825, 6.408], [5.233, 5.318, 10.001], [7.665, 1.368, 8.239], [1.809, 9.397, 6.149], [6.339, 3.892, 17.986], [6.841, 5.403, 7.131], [6.835, 9.361, 8.158], [7.718, 9.832, 14.908], [0.617, 3.121, 10.177], [6.793, 7.977, 9.013], [0.389, 10.054, 5.624], [3.007, 0.001, 5.916], [6.4, 3.115, 12.228], [3.948, 2.685, 5.907], [3.386, 2.954, 8.622], [1.074, 7.456, 8.352], [0.328, 6.162, 5.586], [9.141, 1.09, 8.914], [9.542, 6.713, 6.464], [6.808, 6.416, 11.764], [3.537, 4.511, 7.68], [7.94, 7.362, 15.509], [6.969, 3.572, 10.78], [0.376, 4.698, 10.446], [3.166, 1.264, 8.071], [1.465, 8.93, 7.712], [0.403, 2.248, 11.523], [5.411, 7.835, 15.446], [2.218, 7.992, 5.387], [9.218, 1.002, 13.14], [4.778, 0.837, 12.842], [8.254, 5.712, 6.351], [8.068, 7.917, 10.032], [6.946, 0.243, 7.288], [4.374, 3.392, 14.095], [9.922, 8.754, 23.209], [2.918, 2.256, 21.64], [8.167, 4.66, 23.636], [8.171, 0.846, 22.121], [9.916, 2.259, 21.638], [4.669, 0.846, 22.124], [6.113, 2.699, 19.575], [9.346, 0.813, 19.249], [2.918, 7.504, 21.624], [1.17, 9.898, 23.641], [8.086, 6.259, 19.944], [8.173, 9.903, 23.642], [9.92, 4.977, 21.821], [6.421, 8.755, 23.213], [6.419, 10.231, 21.832], [1.172, 6.092, 22.104], [8.12, 3.39, 19.769], [0.117, 2.606, 15.381], [4.667, 9.902, 23.647], [4.799, 8.979, 19.44], [9.925, 7.505, 21.621], [2.92, 3.51, 23.222], [6.419, 3.513, 23.217], [8.168, 2.217, 23.593], [2.758, 2.42, 19.507], [9.918, 3.511, 23.22], [9.921, 10.231, 21.825], [4.61, 10.212, 16.198], [4.632, 0.107, 18.162], [8.051, 4.909, 18.28], [4.671, 2.215, 23.597], [1.327, 3.697, 19.807], [6.342, 7.671, 19.52], [1.17, 0.845, 22.12], [10.152, 2.695, 19.535], [9.318, 6.533, 17.762], [1.17, 7.456, 23.58], [10.043, 7.482, 19.459], [1.17, 4.654, 23.637], [2.16, 2.113, 16.084], [2.328, 4.136, 16.683], [4.748, 6.461, 19.926], [6.42, 4.978, 21.816], [8.173, 7.462, 23.575], [6.415, 2.257, 21.637], [2.922, 4.975, 21.823], [2.787, 7.943, 19.488], [8.171, 6.095, 22.102], [2.698, 9.82, 18.166], [4.671, 4.659, 23.638], [6.46, 6.478, 17.671], [2.92, 8.753, 23.212], [1.243, 1.064, 20.062], [8.077, 10.33, 18.068], [1.166, 2.212, 23.594], [1.247, 6.489, 19.917], [4.659, 1.782, 14.23], [5.246, 9.871, 13.293], [6.422, 7.508, 21.623], [3.184, 7.148, 17.703], [6.525, 1.031, 18.426], [4.356, 3.705, 19.638], [8.305, 8.84, 19.397], [1.902, 0.418, 14.932], [4.674, 7.461, 23.575], [6.674, 8.909, 17.44], [9.249, 1.064, 15.09], [2.92, 10.229, 21.828], [9.786, 3.879, 17.935], [4.55, 1.169, 20.0], [4.67, 6.094, 22.102], [0.696, 10.342, 18.397], [7.722, 1.923, 15.839], [3.021, 6.418, 14.478], [2.804, 8.612, 15.889], [3.644, 1.883, 17.588], [9.927, 4.139, 16.121], [0.572, 8.332, 17.483], [0.929, 8.977, 19.875], [4.288, 5.058, 17.733], [10.125, 7.255, 16.27], [3.325, 0.786, 12.186], [8.165, 8.292, 12.836], [5.82, 9.668, 14.947], [7.007, 3.526, 15.231], [0.315, 5.65, 15.458], [4.966, 3.875, 12.66], [2.039, 5.04, 15.11], [2.747, 3.497, 14.275], [1.116, 1.769, 17.764], [7.404, 3.404, 13.44], [2.044, 10.354, 13.069]]}, "structure_after_r2SCAN": {"cell_angstrom": [10.5, 10.5, 29.0], "elements": "O O Si O Si O Si O O O O Si O Si O O Si O O O O O O Si O O O O Si O O O Si Si Si O O Si O O Si O Si O O Si Si O O Si O Si Si O Si Si O O O O O O O O O O O Si O O Si Si Hf O O Hf O Hf Hf O O O O O O Hf O Hf O O O O O Hf Hf O Hf Hf O O Hf Hf O O Hf Hf Hf O O Hf O Hf O O O O O O Hf Hf O O O Hf O Hf O O O O O O O O O O O O Hf O O O Hf Hf O O Pr O Ga O O Pr Ga O O Ga Ga O O Ga O O O Ga", "tags": "11100011000100101010111111001111011110100100110001010000101110011011010122222211221222221121222212211121121121211122221212121121112111112112112111111111111111111111", "positions_angstrom": [[9.63, 6.481, 11.56], [5.316, 3.776, 15.213], [2.918, 6.861, 12.872], [10.055, 2.446, 9.149], [4.059, 4.326, 6.199], [10.076, 6.903, 7.991], [5.443, 6.51, 10.954], [8.299, 4.418, 15.867], [9.13, 8.247, 6.113], [6.52, 6.773, 7.954], [8.006, 0.011, 6.045], [6.739, 7.292, 16.253], [5.602, 4.932, 6.134], [1.937, 6.441, 5.892], [1.189, 7.212, 9.946], [5.473, 0.71, 6.782], [0.59, 6.11, 10.995], [7.048, 4.171, 8.186], [0.728, 10.022, 11.834], [9.766, 10.467, 7.898], [9.14, 0.465, 10.418], [5.533, 7.864, 10.05], [6.066, 1.348, 11.786], [8.645, 8.292, 14.262], [4.909, 2.841, 9.198], [2.679, 8.396, 13.292], [3.003, 5.303, 5.353], [2.064, 6.485, 7.517], [10.156, 0.706, 11.675], [9.854, 10.157, 16.64], [2.181, 3.072, 9.627], [4.225, 6.63, 11.984], [3.913, 1.186, 6.626], [8.22, 7.225, 11.46], [6.091, 3.921, 9.485], [10.21, 8.178, 14.592], [1.646, 6.098, 12.233], [9.46, 9.825, 6.408], [5.282, 5.241, 9.976], [7.665, 1.368, 8.239], [1.809, 9.397, 6.149], [6.53, 3.556, 17.73], [6.841, 5.403, 7.131], [6.835, 9.361, 8.158], [7.859, 9.614, 14.875], [0.65, 3.061, 10.17], [6.793, 7.977, 9.013], [0.389, 10.054, 5.624], [3.007, 0.001, 5.916], [6.518, 2.884, 12.098], [3.948, 2.685, 5.907], [3.402, 2.942, 8.608], [1.074, 7.456, 8.352], [0.328, 6.162, 5.586], [9.141, 1.09, 8.914], [9.542, 6.713, 6.464], [6.887, 6.326, 11.704], [3.537, 4.511, 7.68], [8.088, 7.126, 15.332], [7.061, 3.448, 10.688], [0.389, 4.63, 10.414], [3.166, 1.264, 8.071], [1.465, 8.93, 7.712], [0.45, 2.15, 11.494], [5.557, 7.571, 15.207], [2.218, 7.992, 5.387], [9.324, 0.749, 13.059], [4.918, 0.586, 12.633], [8.254, 5.712, 6.351], [8.103, 7.88, 9.976], [6.946, 0.243, 7.288], [4.506, 3.124, 13.94], [10.113, 8.397, 22.954], [3.11, 1.899, 21.385], [8.359, 4.303, 23.381], [8.362, 0.489, 21.866], [10.108, 1.902, 21.382], [4.861, 0.489, 21.869], [6.298, 2.376, 19.325], [9.483, 0.479, 19.05], [3.11, 7.147, 21.369], [1.362, 9.541, 23.386], [8.258, 5.93, 19.698], [8.365, 9.546, 23.387], [10.112, 4.62, 21.566], [6.612, 8.398, 22.958], [6.61, 9.874, 21.577], [1.363, 5.735, 21.849], [8.292, 3.08, 19.538], [0.3, 2.366, 15.187], [4.858, 9.545, 23.392], [4.958, 8.648, 19.254], [10.117, 7.148, 21.366], [3.112, 3.153, 22.967], [6.611, 3.156, 22.962], [8.359, 1.86, 23.338], [2.929, 2.109, 19.28], [10.11, 3.154, 22.964], [10.113, 9.874, 21.57], [4.755, 9.925, 15.976], [4.819, -0.232, 17.956], [8.224, 4.594, 18.049], [4.863, 1.858, 23.342], [1.481, 3.362, 19.609], [6.512, 7.341, 19.28], [1.362, 0.488, 21.864], [10.318, 2.368, 19.284], [9.504, 6.218, 17.521], [1.361, 7.099, 23.325], [10.233, 7.146, 19.215], [1.362, 4.297, 23.382], [2.334, 1.847, 15.904], [2.521, 3.859, 16.525], [4.961, 6.097, 19.671], [6.612, 4.621, 21.561], [8.364, 7.105, 23.32], [6.607, 1.9, 21.382], [3.113, 4.618, 21.568], [2.96, 7.626, 19.245], [8.362, 5.738, 21.847], [2.879, 9.494, 17.952], [4.863, 4.302, 23.383], [6.607, 6.156, 17.412], [3.111, 8.396, 22.957], [1.432, 0.724, 19.819], [8.251, 10.008, 17.831], [1.357, 1.854, 23.339], [1.433, 6.154, 19.66], [4.792, 1.516, 14.04], [5.44, 9.629, 13.058], [6.613, 7.15, 21.368], [3.393, 6.832, 17.484], [6.703, 0.695, 18.22], [4.534, 3.373, 19.405], [8.496, 8.5, 19.131], [2.018, 0.166, 14.776], [4.865, 7.104, 23.32], [6.76, 8.594, 17.281], [9.447, 0.83, 14.984], [3.111, 9.872, 21.573], [9.946, 3.567, 17.691], [4.722, 0.841, 19.757], [4.862, 5.736, 21.847], [0.881, 10.018, 18.176], [7.928, 1.677, 15.757], [3.11, 6.216, 14.385], [2.973, 8.351, 15.723], [3.808, 1.546, 17.371], [10.057, 3.887, 15.883], [0.785, 8.017, 17.232], [1.098, 8.644, 19.637], [4.486, 4.751, 17.534], [10.289, 6.971, 16.035], [3.455, 0.529, 12.005], [8.222, 8.242, 12.729], [5.964, 9.405, 14.721], [7.124, 3.226, 15.122], [0.47, 5.371, 15.241], [5.094, 3.651, 12.53], [2.192, 4.771, 14.965], [2.886, 3.256, 14.097], [1.263, 1.47, 17.564], [7.511, 3.095, 13.33], [2.156, 10.149, 12.909]]}, "notes_on_the_results": {"known_limit": "Where our DFT code holds a lanthanide's 4f shell in the core, it uses pslibrary's PAW files with an added f projector. That projector was set by agreement with VASP, so a repeat in VASP isn't wholly independent. "}, "run_times": ["melt and quench of 2 cells with the learned potential PET-MAD, 64 runs (164 atoms): 2,189 to 5,315 s each on 4 vCPUs (AMD EPYC, Intel Xeon).", "r²SCAN relaxation in our DFT code, 127 runs (164 atoms): 112 to 1,288 s each on 16 vCPUs (AMD EPYC, Intel Xeon).", "HSE06 single point in our DFT code, 4 runs (164 atoms): 423 to 804 s each on 16 vCPUs (AMD EPYC, Intel Xeon).", "r²SCAN relaxation in our DFT code (164 atoms): 599 s on 16 vCPUs (AMD EPYC)."]}